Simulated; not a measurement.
{"material": "amorphous Sb₅₇Ge₁₃Se₃₀", "nominal_atomic_percent": {"Ge": 13.0, "Sb": 57.0, "Se": 30.0}, "how_its_cells_were_made": "A learned potential (a NEP) cooled 6 melts of about 100 atoms (starting temperature 1200 K) at 0.7 to 2.1 K/ps, under 0.3 GPa, and another, PET-MAD, annealed them. VASP, in r²SCAN+rVV10 without spin, then relaxed each glass's atoms and volume at 0 K. The melts were cooled under a load, which was chosen to bring six trial glasses near their measured densities. So fast a quench leaves more disorder than a real glass has, and the composition may really crystallise or unmix.", "cell": "Number 3 of 6. One cell's values scatter about the glass's.", "atoms_in_the_cell": {"Ge": 13, "Sb": 56, "Se": 30}, "structure": {"method": "A learned potential's quench, last relaxed in r²SCAN+rVV10 by our DFT code.", "cubic_cell_side_angstrom": 14.438, "positions_angstrom": {"Ge": [[5.32, 2.47, 0.26], [3.55, 6.43, 13.94], [1.52, 9.89, 10.16], [4.87, 12.91, 6.98], [13.3, 8.82, 6.76], [0.91, 1.85, 3.77], [11.01, 3.08, 9.72], [5.27, 7.02, 1.29], [10.94, 8.93, 7.42], [3.94, 1.27, 13.02], [8.37, 4.69, 0.0], [5.93, 6.61, 4.79], [7.48, 7.5, 7.76]], "Sb": [[6.44, 3.09, 3.6], [7.36, 1.84, 10.92], [3.82, 3.45, 2.3], [14.22, 11.3, 6.48], [11.88, 9.98, 0.5], [8.37, 11.83, 1.47], [1.23, 3.43, 0.3], [1.47, 9.51, 3.08], [13.86, 12.34, 13.25], [4.26, 1.48, 10.33], [3.04, 13.03, 5.05], [0.71, 4.37, 7.04], [11.53, 14.38, 10.6], [9.71, 3.44, 3.64], [1.98, 10.21, 12.93], [6.91, 0.3, 4.3], [4.84, 9.79, 12.46], [9.89, 2.65, 12.07], [13.38, 1.88, 9.37], [12.32, 1.8, 6.65], [12.37, 4.86, 6.3], [7.35, 0.84, 0.94], [2.74, 10.22, 5.57], [12.59, 3.9, 3.28], [11.46, 8.34, 10.04], [9.71, 0.81, 4.8], [8.72, 8.26, 11.1], [0.22, 5.16, 9.86], [8.6, 8.41, 3.6], [2.02, 6.82, 6.32], [9.51, 7.07, 6.02], [9.72, 11.35, 4.02], [3.89, 4.09, 9.24], [6.57, 3.77, 8.18], [6.17, 0.78, 7.05], [4.31, 12.63, 9.59], [13.1, 4.28, 13.65], [0.63, 13.16, 1.39], [5.41, 10.04, 4.41], [9.65, 2.51, 0.93], [0.62, 7.82, 8.62], [9.11, 9.36, 0.18], [0.06, 12.0, 9.22], [10.2, 11.49, 7.76], [2.88, 11.33, 1.23], [11.91, 5.55, 9.2], [11.43, 13.51, 3.2], [11.44, 9.1, 3.27], [4.91, 12.5, 2.92], [0.01, 6.72, 12.83], [8.29, 0.02, 8.84], [7.39, 14.0, 12.74], [7.64, 5.95, 2.26], [14.1, 7.35, 4.7], [2.82, 2.31, 7.15], [11.86, 11.45, 10.21]], "Se": [[12.03, 12.72, 6.34], [5.35, 4.29, 5.68], [7.63, 9.47, 9.08], [13.6, 1.72, 2.08], [12.74, 0.25, 12.87], [12.26, 5.58, 1.34], [1.51, 7.26, 0.53], [4.29, 7.35, 11.86], [2.71, 4.5, 12.81], [7.79, 5.78, 9.38], [6.87, 12.45, 10.07], [3.85, 10.03, 9.4], [9.67, 2.53, 7.83], [1.58, 1.16, 13.5], [5.48, 9.33, 0.62], [8.73, 10.57, 12.36], [2.92, 1.02, 2.78], [9.6, 5.24, 12.45], [6.57, 11.33, 6.35], [1.38, 4.12, 4.13], [1.81, 12.68, 12.13], [4.89, 13.45, 13.22], [5.26, 7.6, 6.95], [12.11, 7.9, 13.36], [2.07, 0.64, 9.0], [3.93, 6.96, 3.33], [6.24, 4.26, 13.4], [0.26, 0.66, 5.68], [10.47, 13.24, 0.74], [14.03, 11.4, 3.05]]}}, "density": {"method": "The volume that VASP's r²SCAN+rVV10 gave after the learned potential's quench.", "known_error": "It was about 4% under the measured density in 32 chalcogenide glasses and films.", "g_per_cm3": 5.59}, "thermal_conductivity": {"method": "Calculated by the harmonic theory of Allen and Feldman, in r²SCAN+rVV10 without spin, by our plane-wave PAW DFT code. That relaxed the cell's atoms again at its volume, to 0.003 eV/Å, and found its force constants by perturbation theory, at 300 eV and Γ. They were interpolated to 4×4×4 wavevectors. The long-ranged forces of the Born charges are left out in this cell, where the filled and empty levels at that k-point, which may be a defect's, lie within 0.5 eV, and the levels there are smeared by 0.05 eV. A mode's diffusivity sums its couplings to the others by the heat flux, and we gave that sum's delta function a Gaussian's standard deviation of 0.34 meV, which is four spacings of the lower half of the modes. The modes have Bose–Einstein statistics, and the structure is frozen at every temperature. Anharmonicity, the long free paths of sound waves, any electrons' heat and a film's interfaces are left out.", "known_error": "It usually reads low, and it failed its check on changes. For about 35 chalcogenide glasses and films at room temperature, it gave a median of about 0.75 of the measured value, and 0.6 to 1.15 for eight in ten. Most bulk selenides read about 0.7, as did Ge₂Sb₂Te₅, the best-measured film, while one laboratory's films and two Te-rich glasses mostly read high. It followed the changes among bulk Ge–Ga–Se glasses, but among like tellurides it did worse than assuming none. Other temperatures are unchecked, and many such glasses soften or crystallise below 600 K.", "at_300_k_w_per_m_k": 0.156, "along_x_y_and_z_at_300_k_w_per_m_k": [0.155, 0.157, 0.157], "by_temperature_w_per_m_k": {"100 K": 0.146, "150 K": 0.152, "200 K": 0.154, "250 K": 0.156, "300 K": 0.156, "400 K": 0.157, "500 K": 0.157, "600 K": 0.157}}, "notes_on_the_results": {"remarks": ["1 of the 6 melts showed Bragg peaks at first, and ended amorphous only when cooled again, faster."]}, "run_times": ["r²SCAN+rVV10 relaxation, perturbation theory and Allen–Feldman sums in our DFT code (99 atoms): 857 s on 16 vCPUs (AMD EPYC)."]}